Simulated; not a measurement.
{"property": "XPS core-level shifts at a defect", "host": "zinc-blende GaAs", "formula": "GaAs", "space_group": "F-43m", "defect": "B on a site of Ga next to Mg on a site of Ga", "symbol": "B_Ga–Mg_Ga(-1)", "charge": -1, "series": ["Core-level shifts of Mg in zinc-blende GaAs", "Core-level shifts of B in zinc-blende GaAs", "Core-level shifts of the host's atoms around a guest on a site of Ga next to Mg on a site of Ga in zinc-blende GaAs"], "method": "Every value is calculated by DFT, and not measured, in the plane-wave PAW program VASP 6.6.1. The cell has 216 sites, on a lattice from r²SCAN in our DFT code, with one mean-value k-point, a cutoff of 410 eV, a finer grid for the density than usual and the PAW files As_GW, B_GW, Ga_GW and Mg_GW. The start is the lowest state of this charge in an earlier search of many sites, shapes and spins, in r²SCAN and HSE06. Its relaxation is in the meta-GGA r²SCAN, as a closed shell. That state's bonds, charges and core levels are used to choose at most three atoms, within 5.5 Å of the defect. On that structure, r²SCAN, the screened hybrid HSE06 and the GGA PBEsol give each one's binding energy as the difference of two total energies (ΔSCF), without and with a whole core hole. Its electron leaves the cell, the valence electrons relax, and the atoms and the other core electrons are held. The hole has no spin, and there is no spin–orbit coupling. Such an energy holds a constant of the PAW file, so only its shift is given, from a reference in the same supercell. Our own code aligns each cell with the perfect one by its far atoms' core levels, and takes out the potential of a charged defect's images, as Kumagai and Oba's point charges (Phys. Rev. B 89, 195205) in the crystal's calculated static permittivity. Bader charges are from critic2, with the smooth valence density summed in the whole density's basins, so they can differ from all-electron ones. The warm-ups start from neutral atoms' density, which in a charged cell draws a harmless warning from VASP's mixer (BRMIX).", "definitions": "A positive shift is to a higher binding energy. It's that between two peaks of one sample, with one Fermi level, in the limit of few defects. A defect that moves the Fermi level also moves all the peaks together, which isn't counted. A charged defect's own potential is counted, with no screening by free carriers or by a nearby defect of the other sign. The initial-state part is from the Kohn–Sham core level in the ground state, and the screening part is the rest, which is negative where the electrons screen the hole better than at the reference. The final state is the one that an SCF with a closed shell reached, and there are no satellites, widths or intensities. Few atoms lie beside a dilute defect, so a shift doesn't show that its peak could be seen. A small v is a vacancy.", "lab_check": "This method missed its lab check, whose mark was a mean miss of 25%. On 36 shifts of a host's atom with one or two known bonds changed, r²SCAN's mean miss was 0.63 eV, or 56% of the measured shifts' mean size (59% in HSE06 and 52% in PBEsol). Of the 34 that were measured at 0.3 eV or more, it gave 33 the right sign and 1 almost no shift, but it gave the smaller shift of Si–H in silicon the wrong sign. All are lines of O, C, Si, Ge or As, so no metal's line was checked, and none was measured at a lone defect in a bulk crystal. They are of the same bond at a surface, at an interface or in a film, where its strain, screening and charge differ. Our shift was too large in 13 of the 14 where our defect was charged (mostly O–H), and too small in 15 of the 22 where it was neutral. On 6 shifts between two forms of a guest, mostly in heavily doped or implanted samples, r²SCAN's mean miss was 2.55 eV (89%), with every sign right. Most of that miss is from two shifts in SiO₂ between forms of opposite charge, which it made about 2.5 times too large.", "known_error": "In our tests in r²SCAN, a cell about twice as large moved 35 shifts at 16 charged defects by a mean 0.02 eV (1.5% of their mean size) and at most 0.08, and 12 shifts at 6 neutral ones by a mean 0.04 eV (6%) and at most 0.15, at a deep defect in silicon. A cutoff of 600 eV with harder PAW files for the light elements moved 20 shifts by a mean 0.01 eV (0.7%). Like atoms' core levels in the perfect cells differ by up to 0.04 eV, and mostly by under 0.01, so a shift of under 0.1 eV means little. Searching 61 defects again, with three times the random moves, found a lower state at 7 of their 183 stable charges (4%).", "notes": ["With one k-point, atoms that should be alike beside a deep defect in silicon can differ in their places and shifts, and the most shifted of them is the one given. This host's narrow gap probably gives it the same error.", "In our test on one pair of gas molecules, the frozen core of this PAW file for Mg made the Mg 2p shift 13% larger than all-electron ΔSCF's in PySCF.", "In our test on one pair of gas molecules, the frozen core of this PAW file for B made the B 1s shift 7% larger than all-electron ΔSCF's in PySCF.", "This PAW file for As freezes the shallow 3d shell that holds the hole, which can put its shifts off, above all beside O or F. "], "lines": [{"line": "Mg 2p", "atom": "Mg1", "which": "the defect's own Mg", "neighbours_in_r²SCAN": "4 As at 2.54 to 2.56 Å", "Bader_charge_in_r²SCAN_e": 1.53, "against": "the line of Mg_Ga(-1) in the same crystal", "shift_eV": {"r²SCAN": 0.07, "HSE06": 0.07, "PBEsol": 0.07}, "agreement_between_methods": "The three methods agree that it's within 0.1 eV of zero. They span 0.00 eV.", "parts_in_r²SCAN_eV": {"initial_state": 0.07, "screening": 0.0}, "alignment_and_images_included_in_r²SCAN_eV": -0.02, "reference_sites_in_r²SCAN": [{"neighbours": "4 As at 2.54 Å", "Bader_charge_e": 1.53}]}, {"line": "B 1s", "atom": "B2", "which": "the defect's own B", "neighbours_in_r²SCAN": "4 As at 2.13 to 2.18 Å", "Bader_charge_in_r²SCAN_e": 0.25, "against": "the line of B_Ga(0) in the same crystal", "shift_eV": {"r²SCAN": -0.29, "HSE06": -0.3, "PBEsol": -0.28}, "agreement_between_methods": "The three methods agree on the sign. They span 0.02 eV, or 7% of their mean size.", "parts_in_r²SCAN_eV": {"initial_state": -0.31, "screening": 0.02}, "alignment_and_images_included_in_r²SCAN_eV": -0.17, "reference_sites_in_r²SCAN": [{"neighbours": "4 As at 2.17 Å", "Bader_charge_e": 0.25}]}, {"line": "As 3d", "atom": "As3", "which": "the As whose bonds the defect changes most, or one of several such, which is on or near a site of its own, 2.1 Å from the nearest part of the defect", "neighbours_in_r²SCAN": "1 B at 2.13 Å, 2 Ga at 2.46 Å and 1 Mg at 2.56 Å", "Bader_charge_in_r²SCAN_e": -0.8, "against": "the line of As in the perfect crystal", "shift_eV": {"r²SCAN": -0.44, "HSE06": -0.44, "PBEsol": -0.4}, "agreement_between_methods": "The three methods agree on the sign. They span 0.04 eV, or 9% of their mean size.", "parts_in_r²SCAN_eV": {"initial_state": -0.52, "screening": 0.08}, "alignment_and_images_included_in_r²SCAN_eV": -0.2, "reference_sites_in_r²SCAN": [{"neighbours": "4 Ga at 2.45 Å", "Bader_charge_e": -0.67}]}], "structure_in_r²SCAN": {"shape": "One Mg lies on a 4-fold site of Ga, with 4 As at 2.54 to 2.56 Å. One B lies on a 4-fold site of Ga, with 4 As at 2.13 to 2.18 Å. Those two atoms are 3.98 Å apart.", "largest_force_eV_per_Å": 0.03, "triplet_above_the_closed_shell_at_this_structure_and_k_point_eV": 1.52, "nearest_and_most_shifted_atoms": {"columns": "atom, x, y and z (Å from the defect's middle), Bader charge (e), and initial-state shift (eV; As 3d, B 1s, Ga 2p and Mg 2p) from its own site in the perfect crystal, or for one of the defect's own atoms from its reference. The initial-state shifts of Ga are rough here, with the d shell frozen, which has moved them by up to 0.6 eV, or more than their size", "rows": ["Mg1 1.408 1.409 -0.004 +1.53 +0.07", "B2 -1.408 -1.409 0.005 +0.25 -0.31", "As3 -0.184 -0.175 1.234 -0.80 -0.52", "As4 -2.663 -2.657 1.224 -0.54 +0.04", "As5 -0.126 -2.621 -1.278 -0.54 +0.03", "As6 -2.623 -0.123 -1.275 -0.54 +0.02", "As7 2.927 0.016 -1.482 -0.93 -0.76", "As8 0.010 2.931 -1.479 -0.93 -0.76", "As9 2.900 2.908 1.422 -0.93 -0.72", "Ga10 -1.368 -4.144 2.745 +0.66 -0.09", "Ga11 -4.148 -1.361 2.744 +0.66 -0.09", "Ga12 1.359 -1.380 2.731 +0.65 -0.20", "Ga13 -1.389 1.363 2.731 +0.66 -0.20", "Ga14 -4.163 -4.159 -0.040 +0.65 -0.15", "Ga15 -1.380 -4.136 -2.796 +0.66 -0.10", "Ga16 1.399 -4.134 -0.019 +0.66 -0.13", "Ga17 4.303 -1.374 -0.062 +0.67 -0.30", "Ga18 -1.378 4.308 -0.061 +0.67 -0.31", "Ga19 4.295 1.497 2.806 +0.66 -0.30", "Ga20 1.492 4.301 2.808 +0.66 -0.30"]}, "references": {"B_Ga(0)": "One B lies on a 4-fold site of Ga, with 4 As at 2.17 Å.", "Mg_Ga(-1)": "One Mg lies on a 4-fold site of Ga, with 4 As at 2.54 Å."}, "primitive_cell_Å": ["2.8340 -2.8341 0.0000", "-2.8340 0.0000 -2.8340", "2.8340 2.8341 0.0000"], "supercell_matrix": [[3, 6, 3], [3, 0, 3], [3, 0, -3]], "nearest_image_Å": 17}, "run_times": ["r²SCAN relaxation in VASP, with core levels and a triplet's single point, 3 runs (216 atoms): 1,041 to 1,928 s each on 16 vCPUs (AMD EPYC).", "r²SCAN relaxation of the perfect cell in VASP, with core levels (216 atoms): 655 s on 16 vCPUs (AMD EPYC).", "r²SCAN single point in VASP, and its Bader charges in critic2, 4 runs (216 atoms): 948 to 1,011 s each on 16 vCPUs (AMD EPYC, Intel Xeon).", "r²SCAN single points without a core hole and with each, in VASP, from a semilocal warm-up, 4 runs (216 atoms): 1,392 to 2,493 s each on 16 vCPUs (AMD EPYC, Intel Xeon).", "HSE06 single point without a core hole, in VASP, from a semilocal warm-up, 4 runs (216 atoms): 1,531 to 2,735 s each on 16 vCPUs (AMD EPYC, Intel Xeon).", "HSE06 single point with a core hole, in VASP, from a semilocal warm-up, 6 runs (216 atoms): 1,839 to 2,680 s each on 16 vCPUs (AMD EPYC, Intel Xeon).", "PBEsol single points without a core hole and with each, in VASP, from a semilocal warm-up, 4 runs (216 atoms): 333 to 1,111 s each on 16 vCPUs (AMD EPYC, Intel Xeon).", "PBEsol single point without a core hole, in VASP, from a semilocal warm-up (216 atoms): 140 s on 16 vCPUs (Intel Xeon)."]}